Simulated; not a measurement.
{"material": "amorphous SiO₂/largely crystalline HfO₂ with an oxide layer of 50% Ce and 50% Li", "family": "dipole layers between amorphous silica and largely crystalline hafnia", "design": {"dopant": "Li", "codopant": "Ce", "share": 50}, "added_cations_1e14_per_cm2": {"Ce": 3.63, "Li": 3.63}, "method": "Learned potentials made this structure. NEP89 quenched the two films, and PET-MAD relaxed them, and then, with every mass set to 25 u, melted the middle of the stack at 5000 K, held it at 3200 K for 4.5 ps, cooled it to 1400 K in 9 ps and then to 100 K, and relaxed it. r²SCAN at 500 eV (PAW, Γ point, dipole correction) then relaxed it for up to 12 steps, towards 0.12 eV/Å. Atoms tagged 0 stayed where the potentials put them, and those tagged 2 moved as one body. The undoped stacks' and crystalline oxides' values were calculated beforehand in the DFT code, with the same PAW files. A threshold shift is the vacuum step of a blank, which is the same stack with a layer of HfO₂, less this stack's.", "check_against_measurements": "This method missed its check: for six elements, differences between mean shifts were 0.32 V off, where 0.25 was allowed and predicting no change gives 0.44. That supports a large change's direction, and not its size. The other quantities are unchecked. No measured shift was compared for Ce. No measured shift was compared for Li.", "limits": "There is no silicon channel, gate metal or fixed charge, and the layer was put at the interface by hand. The potentials have no explicit long-range electrostatics. PET-MAD's energies favour large dipoles more than r²SCAN's do, so it probably exaggerates differences between layers. The slab's free faces can set its gap. The melt's height is fixed by an assumed volume for each oxide, which the added thickness mostly repeats.", "note": "This is one small glass. Its step scatters from glass to glass by 0.6 to 1.2 V, depending on the layer, so only the mean of many is a prediction. A state's shares are as the DFT code divides it among the atoms, and another division would give other shares.", "zero_of_the_shifts": "The blank only adds HfO₂ to HfO₂, which should shift nothing, yet its vacuum step lies 0.26 ± 0.05 V from that of the stack with no layer, for an unknown cause. So the zero of these shifts is unsure by about that much, and those from the blank were mostly more negative than the measured ones.", "threshold_shift_of_all_cells_V": {"mean": -0.729, "standard_error": 0.064, "cells": 121, "mean_from_the_stack_with_no_layer": -0.467}, "left_out_of_the_mean_because": "the gap was under 0.2 eV", "r2SCAN": {"vacuum_step_hafnia_less_silica_eV": 0.875, "slab_gap_eV": 0.059, "highest_filled_state_shares": {"O": 0.95, "Si": 0.0, "Hf": 0.05, "Ce": 0.0, "Li": 0.0}, "lowest_empty_state_shares": {"O": 0.03, "Si": 0.0, "Hf": 0.0, "Ce": 0.97, "Li": 0.0}, "threshold_shift_V": -1.825, "largest_force_left_eV_per_angstrom": 0.097, "dopants": {"Ce": {"effective_coordination_number": 4.79, "oxygen_bond_angstrom": 2.203, "share_of_its_oxygens_on_Si": 0.35, "share_of_its_oxygens_on_Hf": 0.65}, "Li": {"effective_coordination_number": 2.76, "oxygen_bond_angstrom": 1.949, "share_of_its_oxygens_on_Si": 0.33, "share_of_its_oxygens_on_Hf": 0.75}}, "Si_O_Si_bridges": 43, "oxygens_on_one_Si": 10, "O_O_bonds": 0}, "structure_from_the_learned_potentials": {"cell_angstrom": [10.5, 10.5, 29.0], "elements": "O O O O Si O O Si O O O Si O O Si O O Si O O O O O O O O O O Si O Si O Si O O Si O Si O O O O Si O Si O O Si O O Si Si Si O O Si O O O O O Si Si O Si Si O Si Si Si O O O O O O O O O O Hf Hf Hf Hf Hf O Hf O O Hf Hf O O O O O O O O Hf O O O Hf Hf O Hf O O Hf Hf O Hf O O Hf O O O O O O Hf O O Hf Hf Hf O O Hf Hf Hf O Hf O O O O O O O O O Ce O O Ce Li O O O Li O Li Ce O O O Ce Li O", "tags": "010000101011000010001100101101100111011101101010101010001111111000110110212121212221211122121222221122121221111222212111122112112111222211111221111111111111111111", "positions_angstrom": [[1.927, 1.31, 7.862], [4.56, 1.932, 13.928], [3.949, 4.829, 6.091], [0.362, 1.265, 5.741], [1.901, 1.433, 6.229], [4.692, 8.739, 5.607], [8.26, 4.351, 13.868], [2.369, 4.428, 6.221], [2.814, 7.738, 13.814], [0.579, 6.617, 7.665], [10.271, 2.647, 13.15], [5.23, 5.778, 11.914], [9.398, 4.539, 7.442], [5.057, 4.369, 8.292], [8.849, 8.543, 6.287], [2.846, 0.21, 5.715], [7.664, 1.385, 14.297], [0.757, 1.27, 8.979], [10.086, 7.746, 5.566], [2.122, 8.178, 6.086], [9.298, 0.485, 11.834], [9.886, 5.196, 12.122], [7.41, 8.107, 5.654], [7.438, 3.297, 8.667], [5.45, 2.534, 10.158], [5.612, 6.641, 6.901], [5.094, 8.034, 9.862], [9.836, 7.408, 10.341], [5.364, 5.053, 6.861], [1.322, 6.778, 11.786], [2.447, 8.664, 15.119], [6.166, 9.104, 7.725], [8.04, 3.655, 7.19], [5.122, 4.773, 13.113], [0.292, 5.119, 9.768], [8.61, 7.799, 9.392], [9.86, 1.13, 8.174], [10.427, 1.037, 12.873], [6.464, 0.796, 11.677], [0.097, 2.285, 10.045], [2.357, 2.89, 5.668], [7.664, 8.866, 10.274], [9.216, 3.837, 12.693], [6.804, 4.389, 6.38], [2.676, 7.53, 12.217], [1.598, 4.3, 7.677], [7.74, 10.403, 18.121], [5.981, 8.136, 6.417], [2.907, 10.199, 14.959], [1.528, 5.65, 5.466], [5.182, 1.055, 10.767], [9.491, 1.085, 6.587], [5.986, 3.86, 9.484], [8.904, 10.156, 6.135], [3.611, 9.394, 7.913], [0.962, 7.053, 6.148], [5.835, 4.992, 10.602], [7.436, 6.65, 9.47], [5.312, 0.143, 9.446], [1.378, 0.046, 9.897], [6.317, 7.044, 11.956], [9.857, 9.166, 14.91], [6.548, 7.632, 10.475], [8.875, 8.168, 7.861], [4.966, 9.235, 8.804], [0.256, 5.11, 8.18], [8.867, 8.044, 14.349], [0.086, 6.125, 11.022], [3.306, 9.262, 6.314], [2.281, 0.048, 11.255], [3.652, 0.914, 11.23], [8.444, 2.309, 6.367], [2.557, 6.581, 23.472], [2.256, 0.02, 19.89], [2.553, 1.332, 23.474], [8.836, 7.446, 17.405], [6.055, 9.022, 23.53], [9.527, 2.685, 19.576], [4.302, 1.372, 21.52], [3.009, 2.615, 16.076], [9.556, 5.21, 22.0], [4.305, 2.625, 23.104], [0.806, 7.874, 23.102], [7.909, 6.664, 19.233], [7.804, 7.874, 23.102], [3.811, 6.52, 11.673], [9.66, 4.005, 17.936], [9.596, 0.14, 19.854], [7.804, 1.374, 21.519], [0.805, 2.624, 23.103], [7.642, 0.866, 16.185], [2.556, 9.022, 23.534], [1.001, 5.259, 17.862], [0.807, 4.096, 21.714], [0.801, 1.373, 21.518], [2.555, 3.773, 23.532], [9.554, 6.578, 23.472], [7.802, 6.624, 21.517], [7.78, 5.088, 17.851], [4.24, 1.03, 15.735], [6.053, 6.581, 23.472], [9.555, 3.77, 23.525], [3.985, 0.354, 17.694], [2.557, 10.46, 22.005], [9.627, 9.268, 18.244], [6.055, 1.332, 23.474], [6.055, 5.21, 22.001], [6.166, 5.501, 19.869], [0.794, 8.455, 15.292], [7.818, 1.528, 19.434], [0.799, 1.499, 19.348], [7.805, 9.347, 21.714], [6.055, 10.461, 22.004], [9.556, 9.018, 23.525], [6.056, 3.772, 23.529], [6.18, 3.857, 17.507], [4.303, 6.622, 21.515], [6.076, 0.161, 19.911], [6.216, 2.681, 19.127], [9.163, 9.893, 16.199], [0.982, 8.082, 18.244], [4.305, 4.095, 21.715], [4.305, 7.872, 23.102], [8.23, 2.472, 17.343], [10.251, 0.001, 14.075], [7.805, 2.625, 23.103], [5.677, 9.675, 18.256], [2.434, 3.702, 17.667], [4.305, 9.345, 21.715], [5.958, 10.215, 16.21], [0.68, 6.555, 19.463], [2.465, 9.561, 18.129], [9.557, 10.46, 22.002], [0.809, 9.346, 21.716], [2.555, 5.21, 22.002], [7.804, 4.097, 21.713], [0.715, 0.083, 17.825], [9.761, 5.026, 16.053], [2.517, 5.709, 19.885], [9.578, 5.314, 19.713], [0.636, 2.709, 17.579], [9.555, 1.328, 23.475], [0.804, 6.621, 21.518], [4.013, 8.594, 19.027], [8.384, 1.542, 10.304], [3.004, 8.14, 16.527], [9.449, 7.906, 19.786], [4.441, 6.514, 19.175], [0.832, 6.866, 16.623], [2.559, 2.652, 19.276], [4.327, 4.665, 17.752], [1.462, 0.832, 12.406], [7.592, 0.062, 12.946], [5.905, 2.286, 16.218], [4.376, 1.922, 19.74], [8.206, 6.121, 15.566], [6.431, 4.813, 15.639], [2.684, 9.006, 11.538], [6.367, 7.792, 18.542], [6.296, 3.158, 14.022], [2.791, 2.645, 14.04], [8.208, 3.183, 11.576]]}, "structure_after_r2SCAN": {"cell_angstrom": [10.5, 10.5, 29.0], "elements": "O O O O Si O O Si O O O Si O O Si O O Si O O O O O O O O O O Si O Si O Si O O Si O Si O O O O Si O Si O O Si O O Si Si Si O O Si O O O O O Si Si O Si Si O Si Si Si O O O O O O O O O O Hf Hf Hf Hf Hf O Hf O O Hf Hf O O O O O O O O Hf O O O Hf Hf O Hf O O Hf Hf O Hf O O Hf O O O O O O Hf O O Hf Hf Hf O O Hf Hf Hf O Hf O O O O O O O O O Ce O O Ce Li O O O Li O Li Ce O O O Ce Li O", "tags": "010000101011000010001100101101100111011101101010101010001111111000110110212121212221211122121222221122121221111222212111122112112111222211111221111111111111111111", "positions_angstrom": [[1.927, 1.31, 7.862], [4.535, 1.96, 14.329], [3.949, 4.829, 6.091], [0.362, 1.265, 5.741], [1.901, 1.433, 6.229], [4.692, 8.739, 5.607], [8.307, 4.321, 14.014], [2.369, 4.428, 6.221], [2.764, 7.729, 13.884], [0.579, 6.617, 7.665], [10.23, 2.549, 13.25], [5.297, 5.742, 12.012], [9.398, 4.539, 7.442], [5.057, 4.369, 8.292], [8.849, 8.543, 6.287], [2.846, 0.21, 5.715], [7.617, 1.267, 14.584], [0.757, 1.27, 8.979], [10.086, 7.746, 5.566], [2.122, 8.178, 6.086], [9.246, 0.483, 11.906], [9.99, 5.112, 12.194], [7.41, 8.107, 5.654], [7.438, 3.297, 8.667], [5.432, 2.5, 10.113], [5.612, 6.641, 6.901], [5.082, 7.985, 9.813], [9.806, 7.323, 10.354], [5.364, 5.053, 6.861], [1.368, 6.758, 11.748], [2.464, 8.582, 15.272], [6.166, 9.104, 7.725], [8.04, 3.655, 7.19], [5.321, 4.769, 13.235], [0.288, 5.088, 9.769], [8.601, 7.749, 9.389], [9.86, 1.13, 8.174], [10.38, 0.928, 13.005], [6.448, 0.84, 11.724], [0.087, 2.289, 10.043], [2.357, 2.89, 5.668], [7.65, 8.812, 10.25], [9.235, 3.814, 12.828], [6.804, 4.389, 6.38], [2.698, 7.507, 12.288], [1.598, 4.3, 7.677], [7.788, 10.163, 18.406], [5.981, 8.136, 6.417], [3.011, 10.09, 15.183], [1.528, 5.65, 5.466], [5.156, 1.061, 10.815], [9.491, 1.085, 6.587], [5.967, 3.854, 9.5], [8.904, 10.156, 6.135], [3.611, 9.394, 7.913], [0.962, 7.053, 6.148], [5.801, 4.955, 10.642], [7.417, 6.604, 9.418], [5.279, 0.101, 9.524], [1.396, 0.072, 9.923], [6.361, 7.022, 11.932], [9.854, 9.055, 15.121], [6.527, 7.581, 10.44], [8.875, 8.168, 7.861], [4.966, 9.235, 8.804], [0.256, 5.11, 8.18], [8.91, 7.856, 14.643], [0.107, 6.069, 11.059], [3.306, 9.262, 6.314], [2.273, 0.009, 11.313], [3.626, 0.924, 11.301], [8.444, 2.309, 6.367], [2.593, 6.234, 23.834], [2.285, -0.319, 20.219], [2.589, 0.985, 23.837], [8.846, 7.252, 17.688], [6.091, 8.674, 23.892], [9.544, 2.38, 19.927], [4.338, 1.024, 21.882], [3.089, 2.465, 16.566], [9.591, 4.863, 22.362], [4.341, 2.278, 23.466], [0.842, 7.526, 23.464], [7.942, 6.379, 19.626], [7.84, 7.527, 23.464], [3.865, 6.488, 11.823], [9.701, 3.735, 18.268], [9.621, -0.179, 20.201], [7.84, 1.027, 21.882], [0.841, 2.276, 23.465], [7.659, 0.691, 16.476], [2.592, 8.675, 23.896], [1.049, 5.065, 18.17], [0.842, 3.748, 22.076], [0.837, 1.026, 21.88], [2.591, 3.426, 23.894], [9.59, 6.231, 23.834], [7.838, 6.277, 21.88], [7.843, 4.865, 18.216], [4.288, 0.883, 16.095], [6.089, 6.234, 23.834], [9.591, 3.422, 23.888], [4.022, 0.113, 18.009], [2.593, 10.113, 22.367], [9.661, 9.025, 18.546], [6.091, 0.985, 23.837], [6.091, 4.863, 22.363], [6.23, 5.185, 20.226], [0.825, 8.435, 15.454], [7.863, 1.217, 19.804], [0.834, 1.217, 19.731], [7.84, 9.0, 22.076], [6.091, 10.114, 22.367], [9.592, 8.671, 23.888], [6.092, 3.425, 23.891], [6.258, 3.62, 17.92], [4.339, 6.275, 21.877], [6.119, -0.187, 20.246], [6.254, 2.366, 19.469], [9.221, 9.776, 16.433], [1.056, 7.824, 18.58], [4.341, 3.748, 22.077], [4.34, 7.525, 23.464], [8.268, 2.26, 17.665], [10.117, -0.14, 14.161], [7.841, 2.278, 23.465], [5.73, 9.404, 18.562], [2.494, 3.513, 18.193], [4.341, 8.998, 22.078], [5.991, 10.025, 16.517], [0.714, 6.29, 19.811], [2.493, 9.328, 18.432], [9.592, 10.113, 22.365], [0.845, 8.999, 22.078], [2.591, 4.863, 22.364], [7.84, 3.75, 22.075], [0.733, -0.153, 18.153], [9.741, 4.651, 16.372], [2.55, 5.344, 20.209], [9.64, 5.028, 20.062], [0.727, 2.483, 18.015], [9.591, 0.981, 23.837], [0.84, 6.274, 21.88], [4.046, 8.286, 19.215], [8.41, 1.608, 10.404], [2.951, 7.929, 16.658], [9.5, 7.623, 20.087], [4.494, 6.239, 19.601], [1.297, 6.762, 16.985], [2.604, 2.354, 19.727], [4.408, 4.45, 18.162], [1.384, 0.658, 12.485], [7.516, 0.15, 13.093], [5.951, 2.098, 16.576], [4.418, 1.586, 20.114], [8.325, 5.968, 15.926], [6.487, 4.617, 16.006], [2.729, 8.973, 11.558], [6.426, 7.522, 18.933], [6.306, 3.132, 14.421], [2.928, 2.843, 14.719], [8.25, 3.226, 11.636]]}, "run_times": ["melt and quench of 2 cells with the learned potential PET-MAD, 64 runs (162 atoms): 2,129 to 5,358 s each on 4 vCPUs (AMD EPYC, Intel Xeon).", "r²SCAN relaxation, 128 runs (162 atoms): 332 to 5,263 s each on 16 vCPUs (AMD EPYC, Intel Xeon).", "HSE06 single point, 4 runs (162 atoms): 456 to 1,578 s each on 16 vCPUs (AMD EPYC, Intel Xeon)."]}